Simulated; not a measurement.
{"material": "amorphous Sb₅₃Te₂₈S₁₉", "family": "selector and phase-change alloys", "design": {"base": "Sb", "second": "Te", "second_percent": 28, "third": "S", "third_percent": 19, "fourth": null, "fourth_percent": 0}, "nominal_atomic_percent": {"S": 19.0, "Sb": 53.0, "Te": 28.0}, "method": "One cell of this glass, which learned potentials quenched from the melt and DFT then relaxed. One cell's values scatter about the glass's. The melts were cooled under a load, which was chosen to bring six trial glasses near their measured densities. So fast a quench leaves more disorder than a real glass has, and the composition may really crystallise or unmix. VASP then calculated the cells in r²SCAN+rVV10 at one k-point, without spin. A cell counts as relaxed if no force is over 0.15 eV/Å. A learned potential proposes how the ions follow a strain or a field, and directions in which it slides are pinned. That can leave one cell's modulus a fifth too high. The moduli are Voigt's averages, an upper bound. Neighbours are counted within 0.4 Å of the sum of their covalent radii but not across four-membered rings, and their means are over the atoms. The mean bond length averages each kind of bond's median. The formation energy is from the elements' crystals and molecules, whose runs had their own cutoff and k-meshes, with no correction. The electrons' responses are plain r²SCAN's. The spectrum is of independent electrons on a finer mesh, with the empty bands raised by HSE06's shift. Tauc's line is fitted where α is 100,000 to 400,000 per cm. The index is at 1550 nm, from that spectrum alone. The index leaves out the defects' absorption, below the Tauc gap or under 0.25 eV in r²SCAN. A nearly gapless cell's index can be a fifth from the others'.", "check_against_measurements": {"summary": "Against measurements on chalcogenide films and glasses, this method's mean error, and its root-mean-square error in a change, were: density 3% low and 4% (32 cases, and 1 with no value); Young's modulus 14% low and 20% (32 cases); index 7% high and 11% (18 cases); dielectric constant κ 4% high and 24% (8 cases, and 2 with no value); Tauc gap 22% low and 29% (27 cases). Over amorphous materials of all sorts, they were 1% high and 2% for 50 bond lengths, and 1% high and 13% for 53 coordination numbers. Between like materials the Tauc gap did no better than predicting no change. There were too few cases to judge dielectric constant κ. No formation energy or thermal conductivity was compared.", "properties": {"density": {"bar": "met", "least_change_taken_as_resolved": "10%"}, "Young's modulus": {"bar": "missed, with an error in a change of 20%, against a bar of 13% and 44% for predicting no change", "least_change_taken_as_resolved": "22%"}, "refractive index": {"bar": "missed, with an error in a change of 11%, against a bar of 3.5% and 22% for predicting no change", "least_change_taken_as_resolved": "13%"}, "mean bond length": {"bar": "missed, with an error in a change of 2.7% among films, against a bar of 2% and 22% for predicting no change", "least_change_taken_as_resolved": "4%"}, "mean coordination number": {"bar": "missed, with an error in a change of 13% (15% among films), against a bar of 10% and 69% for predicting no change", "least_change_taken_as_resolved": "17%"}}, "failed": {"Tauc gap, between like materials": "an error in a change of 29%, against a bar of 9% and 24% for predicting no change"}}, "atoms_in_the_cell": {"S": 19, "Sb": 52, "Te": 28}, "density_g_per_cm3": 5.499, "youngs_modulus_gpa": 25.054, "mean_coordination": 2.707, "mean_bond_length_angstrom": 2.794, "formation_energy_ev_per_atom": -0.036, "refractive_index": 4.742, "tauc_gap_ev": 0.541, "bulk_modulus_gpa": 19.635, "shear_modulus_gpa": 9.731, "hse06_gap_between_levels_at_gamma_ev": 0.529, "failures": ["It gave no response to a field. Its Born charges missed their sum rule by over 0.1 e an atom, as a stalled run's can, and it is left out."], "structure_from_the_learned_potential": {"cubic_cell_side_angstrom": 14.544, "positions_angstrom": {"S": [[13.087, 12.006, 11.716], [2.706, 7.543, 0.225], [1.142, 11.572, 9.328], [9.46, 14.484, 4.137], [6.023, 9.028, 6.506], [11.994, 2.84, 3.058], [0.414, 4.364, 1.189], [13.638, 6.34, 8.847], [12.183, 3.508, 13.618], [0.54, 13.61, 6.379], [0.13, 13.519, 14.335], [9.101, 4.087, 10.559], [4.459, 13.575, 11.277], [11.427, 6.135, 1.786], [8.517, 2.452, 13.525], [7.699, 12.122, 10.538], [5.577, 0.899, 14.286], [11.514, 0.007, 6.648], [8.012, 9.513, 13.02]], "Sb": [[10.454, 8.683, 7.299], [12.85, 11.36, 5.552], [4.075, 6.11, 7.836], [7.097, 0.847, 12.313], [10.092, 4.21, 1.004], [5.129, 8.186, 0.662], [7.274, 12.738, 1.239], [9.482, 8.503, 0.206], [3.558, 14.158, 4.82], [10.449, 6.084, 11.138], [14.031, 1.348, 3.368], [13.322, 4.968, 3.016], [5.823, 5.389, 0.87], [0.101, 8.039, 6.666], [10.75, 1.673, 12.722], [12.745, 11.825, 14.136], [1.8, 13.767, 8.52], [1.927, 10.136, 12.958], [8.92, 10.183, 4.264], [7.127, 10.73, 8.467], [3.733, 10.07, 6.252], [5.038, 3.417, 5.966], [3.894, 9.023, 3.202], [6.155, 5.914, 9.933], [5.514, 3.482, 11.482], [11.558, 13.516, 8.902], [14.202, 6.709, 13.15], [7.549, 13.973, 5.565], [2.477, 6.002, 12.397], [0.166, 1.964, 0.615], [4.984, 7.497, 11.999], [2.322, 4.789, 9.634], [9.688, 6.151, 4.453], [13.0, 4.633, 11.5], [10.899, 14.534, 0.524], [11.218, 6.042, 8.132], [8.786, 2.983, 6.672], [0.954, 12.58, 11.666], [2.048, 6.896, 2.568], [5.467, 7.206, 4.792], [3.44, 14.37, 13.553], [13.696, 1.122, 6.756], [3.423, 2.212, 10.0], [1.287, 12.58, 1.784], [0.082, 4.32, 7.823], [2.445, 8.535, 8.388], [5.846, 11.795, 12.291], [8.484, 0.755, 2.032], [10.518, 2.885, 8.979], [3.841, 3.903, 13.78], [8.637, 8.476, 9.541], [9.69, 10.408, 11.39]], "Te": [[4.374, 12.808, 7.309], [0.114, 9.972, 0.672], [6.396, 2.185, 8.099], [9.23, 0.448, 9.581], [7.654, 7.89, 2.957], [11.698, 8.764, 13.007], [11.723, 9.266, 3.985], [13.735, 0.803, 9.643], [1.601, 2.091, 12.176], [9.664, 11.356, 1.826], [3.84, 11.77, 0.397], [4.452, 9.896, 10.624], [13.013, 13.312, 3.063], [3.92, 4.793, 2.918], [0.779, 10.226, 4.81], [9.118, 13.241, 13.289], [8.667, 5.918, 13.671], [2.609, 1.975, 6.154], [11.795, 4.422, 5.86], [6.225, 12.01, 3.937], [1.422, 5.474, 5.621], [2.52, 0.887, 1.849], [5.708, 1.309, 3.977], [12.75, 9.995, 8.265], [0.212, 8.586, 11.146], [8.265, 4.058, 3.261], [9.333, 11.923, 7.051], [8.137, 5.746, 6.889]]}}, "structure_relaxed_by_dft": {"cubic_cell_side_angstrom": 14.698, "positions_angstrom": {"S": [[13.201, 12.188, 11.916], [2.834, 7.693, 0.223], [1.13, 11.665, 9.497], [9.47, 14.623, 4.207], [6.024, 9.024, 6.646], [12.112, 2.785, 3.074], [0.42, 4.269, 1.198], [13.817, 6.271, 8.908], [12.262, 3.564, 13.802], [0.596, 13.727, 6.505], [0.122, 13.568, 14.517], [9.394, 3.984, 10.833], [4.571, 13.92, 11.326], [11.581, 6.152, 1.933], [8.57, 2.507, 13.802], [7.78, 12.392, 10.556], [5.573, 0.945, 14.421], [11.624, 14.441, 6.729], [8.029, 9.861, 12.996]], "Sb": [[10.64, 8.728, 7.425], [13.051, 11.495, 5.545], [4.116, 6.355, 7.945], [7.112, 1.007, 12.478], [10.197, 4.301, 1.065], [5.291, 8.298, 0.726], [7.353, 12.865, 1.191], [9.348, 8.744, 0.079], [3.494, 14.251, 4.996], [10.641, 6.098, 11.31], [14.15, 1.256, 3.332], [13.497, 4.859, 3.046], [5.949, 5.47, 0.791], [0.14, 8.136, 6.791], [10.795, 1.737, 12.952], [12.85, 11.869, 14.345], [1.741, 13.887, 8.725], [1.821, 10.096, 12.992], [8.985, 10.309, 4.237], [7.219, 10.823, 8.662], [3.817, 10.182, 6.361], [5.021, 3.362, 5.985], [3.955, 9.05, 3.268], [6.257, 6.095, 9.979], [5.602, 3.687, 11.604], [11.427, 13.455, 8.997], [14.406, 6.574, 13.432], [7.555, 14.083, 5.623], [2.567, 6.307, 12.469], [0.122, 1.874, 0.576], [5.336, 7.628, 12.203], [2.361, 4.919, 9.697], [9.888, 6.199, 4.535], [13.174, 4.619, 11.704], [10.955, 0.024, 0.584], [11.382, 6.049, 8.245], [8.851, 3.081, 6.789], [0.935, 12.643, 11.869], [2.138, 6.955, 2.5], [5.585, 7.254, 4.839], [3.461, 14.597, 13.552], [13.738, 0.982, 6.891], [3.544, 2.357, 10.076], [1.451, 12.647, 1.709], [0.208, 4.322, 7.812], [2.461, 8.688, 8.56], [5.958, 12.087, 12.298], [8.52, 0.718, 2.065], [10.652, 2.846, 9.058], [3.862, 4.13, 13.845], [8.867, 8.622, 9.707], [9.912, 10.664, 11.539]], "Te": [[4.406, 12.947, 7.431], [0.134, 10.034, 0.613], [6.429, 2.188, 8.136], [9.245, 0.497, 9.674], [7.78, 7.978, 2.981], [11.708, 8.993, 13.163], [11.794, 9.439, 3.996], [13.799, 0.637, 9.71], [1.697, 2.174, 12.202], [9.787, 11.522, 1.815], [3.807, 11.867, 0.139], [4.65, 9.991, 10.808], [13.184, 13.342, 3.056], [4.068, 4.914, 2.873], [0.779, 10.211, 4.838], [9.194, 13.477, 13.414], [8.811, 6.033, 13.724], [2.582, 1.964, 6.261], [11.878, 4.44, 5.902], [6.213, 12.205, 3.889], [1.387, 5.616, 5.619], [2.529, 0.853, 1.775], [5.662, 1.248, 4.094], [12.914, 10.101, 8.384], [14.532, 8.567, 11.413], [8.409, 4.138, 3.332], [9.362, 12.018, 7.1], [8.29, 5.865, 6.973]]}}, "run_times": ["melt and quench on a learned NEP in LAMMPS, and an anneal on PET-MAD-S 1.6, 6 runs (99 to 101 atoms): 729 to 1,407 s each on 4 vCPUs (AMD EPYC, Intel Xeon).", "r²SCAN+rVV10 relaxation in VASP, 6 runs (99 to 101 atoms): 820 to 2,787 s each on 16 vCPUs (AMD EPYC, Intel Xeon).", "r²SCAN response to a field in VASP, 4 runs (99 to 101 atoms): 3,903 to 11,432 s each on 16 vCPUs (AMD EPYC).", "r²SCAN+rVV10 elastic constants in VASP, 6 runs (99 to 101 atoms): 856 to 1,545 s each on 16 vCPUs (AMD EPYC, Intel Xeon).", "HSE06 levels in VASP, 4 runs (99 to 101 atoms): 214 to 244 s each on 16 vCPUs (AMD EPYC, Intel Xeon).", "r²SCAN optical spectrum in VASP, 4 runs (99 to 101 atoms): 563 to 846 s each on 16 vCPUs (AMD EPYC).", "r²SCAN+rVV10 force constants in VASP (101 atoms): 772 s on 16 vCPUs (Intel Xeon)."]}